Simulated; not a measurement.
{"formula": "Rh2Ir3Pt2", "space_group": "Cmmm", "property": "optical response and colour of a metal", "method": {"name": "r²SCAN", "program": "dft", "known_error": "In our tests on 21 metals, its reflectance near 633 nm missed the measured one by 4 percentage points in the median, but by 19 to 28 in copper, TiN and AuAl₂, and in an earlier test by 38 in VN."}, "notes": ["The spectrum is that of independent particles, without local fields or spin–orbit coupling. The free electrons' damping isn't calculated, but taken as 0.1 eV. The transitions between bands are smeared by 0.1 eV, and their lifetimes, which would smooth peaks and dips, are left out.", "A reflectance is a flat surface's at normal incidence, and the colour is that of its mirror reflection in daylight. They and ε are means over polarisations. The film is free-standing and has that mean ε, and the sunlight is AM1.5G. The sphere is far smaller than the wavelength, and a value for a range is a mean over photon energy.", "The lowest plasmon is taken as the first energy at which ε₁ rises through zero with an ε₂ under 2, or under 5 if that zero is sharp."], "values": {"unscreened_plasma_energy_of_free_electrons_eV": 6.01, "least_unscreened_plasma_energy_over_polarisations_eV": 4.74, "polarisation_of_plasmon_and_onset": "along c", "lowest_plasmon_eV": null, "interband_onset_eV": null, "reflectance_percent": {"450 nm": 76, "550 nm": 78, "633 nm": 79, "650 nm": 79}, "permittivity_at_633_nm": {"ε1": -30, "ε2": 35}, "interband_ε2": {"0.5 eV": 233, "0.75 eV": 134, "1 eV": 92, "1.25 eV": 72, "1.5 eV": 54, "2 eV": 34, "3 eV": 15, "5 eV": 5.3}, "plasmonic_quality_−ε1/ε2_at_633_nm": 0.86, "colour_CIELAB": {"L*": 91, "a*": 0, "b*": 1, "C*": 1}, "sunlight_absorbed_by_an_opaque_piece_percent": 20, "daylight_through_a_10_nm_film_percent": 10, "width_of_hyperbolic_range_eV": 0.0, "absorption_of_a_small_sphere_in_water_um2_per_um3": {"400 to 700 nm": 7.0, "700 to 1350 nm": 1.6}, "mean_interband_ε2_from_800_to_2500_nm": 106}, "structure": {"cell": {"a": 3.867, "b": 19.635, "c": 2.707}, "sites": [["Rh", "4i", 0, 0.1354, 0], ["Ir", "2a", 0, 0, 0], ["Ir", "4j", 0, 0.432, 0.5], ["Pt", "4j", 0, 0.2948, 0.5]], "relaxed_in": "r²SCAN", "starting_structure": "a calculated one from the Alexandria database"}, "ground_state": {"method": "r²SCAN", "program": "dft", "energy_above_hull_meV_per_atom": 70, "magnetic_order": "none"}, "notes_on_the_results": {"notes": ["The free electrons' plasma energy is 6.01 eV (5.5 along a, 4.7 along b and 7.4 along c). The plasmon is given for light polarised along c, where the crystal conducts best. That polarisation's ε₁ first rises through zero at 9.23 eV, but with an ε₂ of 2.7 that is too damped to count as a plasmon. With such a loss a zero counts only if its width is under a fifth of its energy, and this one's width is 4.70 eV. That polarisation has no plasmon up to 24 eV.", "For light polarised along c, the ε₂ of the transitions between bands is already over 1 at 0.3 eV, the lowest energy that is looked at, so no onset is given.", "At 633 nm, depending on the polarisation, it reflects 81% along a, 75% along b and 79% along c, a contrast of 6 points.", "The absorption of a small sphere of it in water has no strong, clear peak between 0.5 and 5 eV, but rises to 71 μm² per μm³ by 5 eV. The sphere's plasmon needs ε₁ near −3.5 and a small ε₂."]}, "run_times": {"this_property": ["r²SCAN single point with independent-particle optics (7 atoms, 624 k-points, 312-point k-mesh for the optics, 130 bands, k·p interpolation between the k-points): 93 s on 4 vCPUs (AMD EPYC)."]}}